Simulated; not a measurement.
{"material": "amorphous La₅₂Hf₄₈ oxide", "family": "amorphous high-κ oxides", "design": {"base": "Hf", "second": "La", "second_percent": 52, "third": null, "third_percent": 0, "fourth": null, "fourth_percent": 0, "nitrogen": 0}, "nominal_atomic_percent": {"Hf": 17.52, "La": 18.98, "O": 63.5}, "method": "The learned potential PET-MAD-S 1.6 cooled 6 melts of about 100 atoms (starting temperature 4400 to 4500 K) at 98 to 290 K/ps, with its pressure corrected to DFT's, to 45% of their starting temperature, and then to 300 K in a few ps. r²SCAN+rVV10 then relaxed each glass's atoms and volume at 0 K. Springs kept the hot anions from pairing. So fast a quench leaves more disorder than a real glass has, and the composition may really crystallise or unmix. VASP then calculated the cells in r²SCAN+rVV10 at one k-point, without spin. A cell counts as relaxed if no force is over 0.15 eV/Å. A learned potential proposes how the ions follow a strain or a field, and directions in which it slides are pinned. That can leave one cell's modulus a fifth too high. The moduli are Voigt's averages, an upper bound. Neighbours are counted within 1.32 times the cation's usual distance to its three nearest anions, and their means are over the cations. The mean bond length averages each kind of bond's median. The formation energy is from the elements' crystals and molecules, whose runs had their own cutoff and k-meshes, with no correction. The electrons' responses are plain r²SCAN's. The spectrum is of independent electrons on a finer mesh, with the empty bands raised by HSE06's shift. Tauc's line is fitted where α is 30,000 to 200,000 per cm, and no gap is given where it ends well below the cells' lowest transitions. The index is at 633 nm, from ε∞ in a finite field, with that spectrum's dispersion.", "check_against_measurements": {"summary": "Against measurements on dense films and bulk glasses of oxides and oxynitrides, this method's mean error, and its root-mean-square error in a change, were: density 1% low and 5% (45 cases); Young's modulus 18% low and 21% (29 cases); index 1% high and 3% (34 cases); dielectric constant κ 3% low and 37% (76 cases); Tauc gap 13% low and 23% (31 cases, and 1 with no value). Over amorphous materials of all sorts, they were 1% high and 2% for 50 bond lengths, and 1% high and 13% for 53 coordination numbers. No formation energy or thermal conductivity was compared.", "properties": {"density": {"bar": "met", "least_change_taken_as_resolved": "12%"}, "Young's modulus": {"bar": "missed, with an error in a change of 21% (23% among films), against a bar of 11% and 64% for predicting no change", "least_change_taken_as_resolved": "26%"}, "refractive index": {"bar": "missed, with an error in a change of 4.1% among films, against a bar of 3.5% and 19% for predicting no change", "least_change_taken_as_resolved": "7%"}, "dielectric constant κ": {"bar": "missed, with an error in a change of 37% (45% among films), against a bar of 15% and 90% for predicting no change", "least_change_taken_as_resolved": "57%"}, "Tauc gap": {"bar": "missed, with an error in a change of 23%, against a bar of 9% and 39% for predicting no change", "least_change_taken_as_resolved": "26%"}, "mean bond length": {"bar": "missed, with an error in a change of 2.7% among films, against a bar of 2% and 22% for predicting no change", "least_change_taken_as_resolved": "4%"}, "mean coordination number": {"bar": "missed, with an error in a change of 13% (15% among films), against a bar of 10% and 69% for predicting no change", "least_change_taken_as_resolved": "17%"}}}, "known_limit": "In the comparison with measurements, five of nine films with much La or Zr had a calculated κ of 1.6 to 1.8 times the measured one, though two of LaLuO₃ had a third too little. So a rise in κ that comes from adding either may not be real.", "density_g_per_cm3": {"mean": 7.533, "standard_error": 0.079, "cells": 6}, "youngs_modulus_gpa": {"mean": 96.637, "standard_error": 5.198, "cells": 6}, "refractive_index": {"mean": 2.053, "standard_error": 0.014, "cells": 4}, "static_dielectric_constant": {"mean": 21.357, "standard_error": 1.189, "cells": 4}, "tauc_gap_ev": {"mean": 5.391, "standard_error": 0.071, "cells": 4}, "mean_coordination": {"mean": 6.443, "standard_error": 0.045, "cells": 6}, "mean_bond_length_angstrom": {"mean": 2.302, "standard_error": 0.005, "cells": 6}, "formation_energy_ev_per_atom": {"mean": -3.751, "standard_error": 0.006, "cells": 6}, "reuss_lower_bound_on_youngs_modulus_gpa": 84.53, "neighbours": {"Hf": {"O": {"number": 5.905, "median_distance_angstrom": 2.08}}, "La": {"O": {"number": 6.939, "median_distance_angstrom": 2.477}}, "O": {"Hf": {"number": 1.627, "median_distance_angstrom": 2.08}, "La": {"number": 2.076, "median_distance_angstrom": 2.477}}}, "spectrum": {"note": "Near and below the gap it includes the defect states that so fast a quench leaves.", "photon_energy_ev": [4.4, 4.9, 5.4, 5.9, 6.4, 6.9, 7.4, 7.9, 8.4], "epsilon_2": [0.0, 0.001, 0.059, 0.397, 1.434, 3.146, 4.546, 4.865, 4.866]}, "notes_on_the_results": {"remarks": ["2 of the 6 melts showed Bragg peaks at first, and ended amorphous only when cooled again, faster.", "HSE06's highest filled and lowest empty levels at Γ, which may be a defect's, lie 5.40, 4.99, 5.18, 5.02 eV apart in the cells. It puts the six levels on each side of the gap 1.11 eV further apart, on average, than r²SCAN does.", "Tauc's line is fitted to the cells' mean r²SCAN spectrum of independent electrons, raised by that much, where α is 30,000 to 200,000 cm⁻¹. α first reaches 10,000 cm⁻¹ at 5.50 eV and 100,000 cm⁻¹ at 6.20 eV.", "The cells' own indices are 2.065, 2.012, 2.079, 2.057, and those cells' mean density is 7.550 g/cm³."]}, "run_times": ["melt and quench on the learned potential PET-MAD-S 1.6 (with VASP's single points, to correct its pressure), 6 runs (96 to 104 atoms): 7,122 to 15,261 s each on 4 vCPUs (AMD EPYC, Intel Xeon).", "r²SCAN+rVV10 relaxation in VASP, 6 runs (96 to 104 atoms): 657 to 3,666 s each on 16 vCPUs (AMD EPYC, Intel Xeon).", "r²SCAN response to a field in VASP, 4 runs (96 to 104 atoms): 2,564 to 5,203 s each on 16 vCPUs (AMD EPYC, Intel Xeon).", "r²SCAN+rVV10 force constants in VASP, 4 runs (96 to 104 atoms): 1,064 to 1,668 s each on 16 vCPUs (AMD EPYC, Intel Xeon).", "r²SCAN+rVV10 elastic constants in VASP, 6 runs (96 to 104 atoms): 2,141 to 5,741 s each on 16 vCPUs (AMD EPYC, Intel Xeon).", "HSE06 levels in VASP, 4 runs (96 to 104 atoms): 401 to 686 s each on 16 vCPUs (AMD EPYC).", "r²SCAN optical spectrum in VASP, 4 runs (96 to 104 atoms): 920 to 1,694 s each on 16 vCPUs (AMD EPYC, Intel Xeon).", "r²SCAN response to a field in VASP (again, by damped steps, as the Born charges had missed their sum rule) (104 atoms): 2,296 s on 16 vCPUs (Intel Xeon)."]}